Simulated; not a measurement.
{"formula": "Ba3Sc4O9", "space_group": "R-3m", "property": "point defect", "of": {"defect": "La on Ba's site", "site": ["Ba", "6c", 0, 0, 0.4211]}, "method": {"name": "HSE06 supercell at one k-point, with the atoms held where r²SCAN left them after a search in PBEsol, and corrected for its size", "program": "VASP 6.6.1, with our DFT code for the band gap and the permittivities, and pydefect 0.10.1 for the correction", "known_error": "Twenty donors' levels were 0.13 eV from measured ones on average, but the eight deeper than 0.1 eV were 0.3 off and the worst 1.2."}, "notes": ["Charges from +1 to −1 were calculated, in a supercell of 64 atoms whose images lie 10.4 Å apart. There, at one mean-value k-point, away from Γ, VASP relaxed nine defect structures with PBEsol, and then, with r²SCAN, the best at each charge that the defect held. A relaxation stops, often at its first step in the second functional, once it is predicted to gain under 4 meV more in the first or 8 meV in the second, and that gain is counted. One that runs out of steps may have up to 50 meV left. The size correction (after Kumagai and Oba) uses a static permittivity of 24 to 31 by axis. Of two sites it is on the one that is lowest at a charge of +1, by 0.42 eV in PBEsol. Its other charges were started only there, and on another site its levels may differ.", "Where La has a partly filled d or f shell, its levels are less sure, since its structures and spins are r²SCAN's, and a hybrid too can misplace such a shell.", "Only the nearest neighbours are listed, so longer bonds may be left out.", "The remaining notes are on the crystal's structure and ground state.", "The gap in r²SCAN is typically 20 to 30% too narrow, by our tests."], "caution": "Some of these results are doubtful; see the notes after them.", "structure": {"cell": {"a": 5.789, "c": 23.816}, "sites": [["Ba", "3a", 0, 0, 0], ["Ba", "6c", 0, 0, 0.4211], ["Sc", "6c", 0, 0, 0.1577], ["Sc", "6c", 0, 0, 0.2821], ["O", "9e", 0.5, 0, 0], ["O", "18h", 0.1614, 0.8386, 0.7769]], "relaxed_in": "r²SCAN", "starting_structure": "a calculated one, made by putting other elements into a structure from the Materials Project or the Crystallography Open Database and relaxing it with the learned potential PET-OMat"}, "values": {"host_band_gap_eV": 4.95, "stable_charges": [1, 0], "transition_levels": [{"charges": "+1/0", "above_valence_band_eV": 4.09, "below_conduction_band_eV": 0.86}]}, "ground_state": {"method": "r²SCAN", "program": "our DFT code", "energy_above_hull_meV_per_atom": 0, "magnetic_order": "none"}, "notes_on_the_results": {"notes": ["VASP then ran HSE06 on three of the defect's structures and on the perfect cell, with the atoms held. Those are the states that were stable in r²SCAN or might become so, and the hybrid hasn't tested any other charge. The valence-band top is the perfect cell's highest level, moved by r²SCAN's step from its k-point to the true top, and the gap of 5.0 eV is HSE06's by our DFT code.", "As the Fermi level rises through the gap, the defect's charge goes from +1 to 0. (+1/0) lies 4.09 eV above the valence-band top and 0.86 eV below the conduction-band bottom. No negative state was found to be stable in the gap (though the crossing (0/−1) lies only 0.01 eV inside the conduction band).", "Counting from the valence-band top, the study from r²SCAN's energies, in the same gap, has (+1/0) at 4.02 eV; (0/−1) at 4.84 eV.", "At a charge of +1, it has 9 O at 2.38 to 2.95 Å, where Ba had 9 O at 2.68 to 2.94 Å. At a charge of 0, with one unpaired electron and 64% of the atoms' spin on one La and one Ba, it has 9 O at 2.45 to 3.02 Å, where Ba had 9 O at 2.68 to 2.94 Å.", "HSE06 often makes so wide a gap too narrow, by a few tenths of an eV or, in the widest, by over 2 eV, so levels may lie further from one edge or both than is given, and one just inside the true gap may be missed."]}, "run_times": {"this_property": ["Our DFT code, r²SCAN single point (16 atoms, 49 k-points): 5 s on 4 vCPUs (AMD EPYC).", "Our DFT code, HSE06 single point with band energies (16 atoms, 25 k-points, bands at 4 k-points): 52 s on 16 vCPUs (AMD EPYC).", "Our DFT code, r²SCAN single point with band energies (16 atoms, 108 k-points, bands at 4 k-points): 9 s on 4 vCPUs (AMD EPYC).", "Our DFT code, r²SCAN DFPT Γ-point phonons, permittivity and Born charges with their ground state (16 atoms, 49 k-points, further k-points of its own for the field's response): 27 s on 16 vCPUs (AMD EPYC).", "pydefect, finite-size charge corrections, 11 runs: 2 to 4 s each on 4 vCPUs (AMD EPYC), summing to 26 s.", "Its runs, timed or not, include those on the perfect crystal, and the semilocal search for the defect's structures."]}}